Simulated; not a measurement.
{"formula": "Cu3NiF6", "space_group": "C2/m", "property": "orbital make-up of the electronic states", "method": {"name": "r²SCAN+U (U = 3 eV on Cu and 2.4 eV on Ni), with Löwdin's projections of the states", "program": "our DFT code", "known_error": "In our tests on eleven compounds of Cr to Ni, VASP's U, which acts on other orbitals than our DFT code's, gave the d states 1 to 9 points more of the valence edge, in one made the lowest empty state another band's, and moved the d states' centre up by up to 0.4 eV and the anion's p down by up to 0.6 in the five where those were compared, while another choice of orbitals often changes a share by 10 to 60% of itself."}, "notes": ["Our DFT code projects the states on free atoms' orbitals, made orthogonal by Löwdin's method, and our own script averages over energy, so counts and shares are approximate.", "A shell's centre is the mean energy of the middle 80% of its filled states, over all its element's atoms, and its marks are the means around their 10% and 90% points. Its count includes its share of the bonds, so a formally empty shell has one too.", "What a shell has below the lowest energy that is counted, as in the 2s bands of N, O and F, is left out, so its count can be short.", "Energies are from the valence-band top, and states are counted down to −12 eV. A shell may have gaps between its marks, so its centre is a mean and needn't be a level. Weight in a distant band can pull a mark far out, and the centre too.", "The U lowers the filled states of the shell that it acts on and raises the empty ones, so these figures depend on its size.", "The shares of the highest filled and the lowest empty state are means over any states that are degenerate with them. Those within 0.3 eV can differ, since a flatter band nearby can outweigh that state.", "The rest of the states lies in shells that aren't named, such as most elements' outer s, or in no orbital, as between the atoms. Most metals' empty p shells aren't projected on, so their neighbours' counts and shares take in part of that weight.", "The remaining notes are on the crystal's structure and ground state.", "In our tests on five chlorides and bromides, the gap in r²SCAN with a U was up to 1.5 eV too narrow. We have tested no fluoride, whose gap may be several eV too narrow.", "r²SCAN+U can choose the wrong magnetic order, or give one to a crystal that really has none.", "Where Cu is beyond divalent, the gap and the moments can be false: r²SCAN with a U gave both to LaCuO₃, whose films are paramagnetic metals (Wang et al., arXiv:2504.07369, 2025)."], "caution": "The crystal's structure or ground state is in some doubt; see the notes after the results.", "structure": {"cell": {"a": 5.077, "b": 11.275, "c": 4.779, "beta": 100.74}, "sites": [["Cu", "2a", 0, 0, 0], ["Cu", "4f", 0.25, 0.25, 0.5], ["Ni", "2d", 0, 0.5, 0.5], ["F", "4i", 0.2325, 0, 0.7469], ["F", "8j", 0.2309, 0.3782, 0.7426]], "relaxed_in": "r²SCAN+U (U = 3 eV on Cu and 2.4 eV on Ni)", "starting_structure": "a calculated one from the Alexandria database"}, "values": {"filled_shells": {"Cu 3d": {"electrons_per_atom": 9.5, "centre_eV": -2.78, "lower_mark_eV": -6.0, "upper_mark_eV": -1.4}, "Ni 3d": {"electrons_per_atom": 8.1, "centre_eV": -3.69, "lower_mark_eV": -6.8, "upper_mark_eV": -2.2}, "F 2p": {"electrons_per_atom": 5.7, "centre_eV": -5.14, "lower_mark_eV": -7.1, "upper_mark_eV": -2.7}}, "shares_within_0.3_eV_of_the_valence_band_top_percent": {"Cu 3d": 80, "F 2p": 15, "the rest": 5}, "shares_within_0.3_eV_of_the_conduction_band_bottom_percent": {"Cu 3d": 74, "F 2p": 15, "Ni 3d": 1, "the rest": 10}, "shares_of_the_highest_filled_state_percent": {"Cu 3d": 78, "F 2p": 18, "the rest": 4}, "shares_of_the_lowest_empty_state_percent": {"Cu 3d": 73, "F 2p": 11, "Ni 3d": 1, "the rest": 15}}, "ground_state": {"method": "r²SCAN+U", "program": "our DFT code", "energy_above_hull_meV_per_atom": 154, "magnetic_order": "antiferromagnetic"}, "notes_on_the_results": {"notes": ["The remaining notes are on the crystal's structure and ground state.", "The crystal's relaxation moved far from the starting structure.", "The crystal's relaxation began in space group P-1 with 10 atoms in the primitive cell, and ended within 0.03 Å of the higher symmetry of space group C2/m.", "The lowest calculated mixture of competing phases rests on the fitted energy of Cu, with which that metal's compounds are usually off by 0.1 eV for each of its atoms, and seldom by over 0.3. Alloys and other metal-rich compounds of Cu are left out in r²SCAN+U, and one of them might lower the mixture.", "The electrons with a U may settle in several states, and this is the lowest that a search found in this cell."]}, "run_times": {"this_property": ["Our DFT code, r²SCAN+U single point with density of states (20 atoms, 100 k-points, 720-point k-mesh for the density of states, spin-polarised): 3.8 min on 16 vCPUs (AMD EPYC)."]}}